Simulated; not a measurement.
{"material": "KNbO₃/CaSnO₃ on KNbO₃(001)", "family": "junctions of perovskite oxides", "design": {"substrate": "KNbO3", "face": "001", "first": "KNbO3", "second": "CaSnO3"}, "junction": "KNbO₃/CaSnO₃ on KNbO₃(001)", "structure": "perovskite", "substrate": "KNbO₃", "face": "(001)", "method": {"program": "dft", "version": "0.2.0 for most permittivities and relaxations of superlattices", "settings": "PAW at 520 eV. Each layer is relaxed in r²SCAN as a strained bulk crystal. Its band edges are those of a dielectric-dependent hybrid, which is PBE0 with its share of exact exchange set once to the inverse of the layer's electronic permittivity in r²SCAN. r²SCAN adds the shifts from a finer k-mesh and from spin–orbit coupling. The potentials at the atoms of an r²SCAN superlattice line up the two layers, whose middles are held while the interfaces relax, and the barriers are the mean of its two interfaces'."}, "check_against_measurements": {"summary": "The barrier for holes was compared with five measured junctions (Schafranek et al., 2011; Treske et al., 2015; Baniecki et al., 2017; Kim et al., 2019; Hoffmann et al., 2026), which are too few for a verdict. Two of the five are photoemission values that their authors think 0.3 and 0.4 eV too small, and two more junctions were left out since laboratories disagree. Its mean error was 0.58 eV in a value, more than the measured values' mean size of 0.34 eV, and 0.43 eV in a change between two junctions, which beats predicting no change (0.73 eV) only through one of the five. Two barriers calculated as 1.1 eV were measured as 0.16 and 0.30 eV, and one calculated as −0.54 eV as 0.15 eV. HSE06, which hadn't been chosen beforehand, did better on the same five, with 0.37 eV in a value and 0.16 eV in a change. The barrier for electrons did worse than predicting no change, with a mean error of 1.2 eV on six junctions, whose values were derived from valence offsets and gaps, or from tunnelling fits that their authors call underestimates (Kim et al., 2017 and 2019; Cho et al., 2021). Alloys and the gaps are unchecked.", "properties": {"barrier for holes": {"bar": "missed, with too few cases, an error in a change of 0.43 eV, against a bar of 0.35 and 0.73 for predicting no change, and an error in a value of 0.58 eV, against a bar of 0.17", "least_change_taken_as_resolved": "0.75 eV"}}, "failed": {"barrier for electrons": "an error in a change of 0.83 eV, against a bar of 0.13 and 0.27 for predicting no change"}}, "warnings": "An alloy is one small ordered cell, the interfaces are undoped, and the atoms don't vibrate. Whether a layer could be grown, or would relax its strain, separate or take another structure, is untested. Each bulk layer keeps a centre of inversion, so a ferroelectric is calculated unpolarised. The superlattice's free planes can polarise. In five junctions with a titanate, barring their moves in the plane changed the r²SCAN line-up by up to 0.05 eV. Relaxed in the DFT code's r²SCAN, eleven alloys' lattice constants lay from 0.1% below to 0.8% above the interpolated ones, so an alloy's strains can be out by that much. Two B cations in equal amounts are in rock-salt order, whose gap may be far from a random alloy's. The layers share an AO plane at one interface and a BO₂ plane at the other, and the barriers are the mean of the two. Those planes leave no charge even where the cations' valences differ, so any electron gas is left out.", "definitions": "The barrier for electrons is the second layer's conduction edge less the first's, and that for holes is the first's valence edge less the second's. Of the four methods, the last is the result, and the only one that the check against measurements speaks of. The substrate only sets the lattice in the plane. Strain is positive under tension, against a lattice that in an alloy is interpolated linearly between calculated ones.", "barriers_from_the_first_layer_into_the_second_eV": {"r²SCAN": {"electrons": 0.933, "holes": 0.275}, "HSE06": {"electrons": 0.884, "holes": 0.334}, "dielectric-dependent hybrid": {"electrons": 1.056, "holes": 0.799}, "that hybrid with spin–orbit coupling": {"electrons": 1.098, "holes": 0.805}}, "calculated_alignment": "straddling (type I)", "layers": [{"material": "KNbO₃", "is_an_ordered_model_of_an_alloy": false, "strains_along_the_cell_vectors_in_the_plane_percent": [0.0, 0.0], "principal_strains_in_the_plane_percent": [0.0, 0.0], "strain_along_the_growth_percent": 0.0, "mean_bonds_A": {"Nb–O": 1.998}, "mean_B_O_B_angles_degrees": {"in the plane": 180.0, "across the plane": 180.0}, "electronic_permittivity_r2scan": 5.73, "share_of_exact_exchange": 0.174, "orbitals_of_the_edges_r2scan": {"valence": {"O 2p": 1.0}, "conduction": {"Nb 4d": 1.0}}, "gap_eV": {"r²SCAN": 1.947, "HSE06": 2.828, "dielectric-dependent hybrid": 2.934, "that hybrid with spin–orbit coupling": 2.889}, "structure_before_relaxing_A": {"symbols": ["O", "O", "O", "O", "O", "O", "O", "O", "O", "O", "O", "O", "Nb", "Nb", "Nb", "Nb", "K", "K", "K", "K"], "cell": [[5.652, 0.0, 0.0], [0.0, 5.652, 0.0], [0.0, 0.0, 7.992]], "positions": [[1.2717, 1.5543, -0.199828], [4.0977, 1.2717, 0.199828], [1.5543, 4.3803, -0.199828], [4.3803, 4.0977, 0.199828], [0.28256, 0.0, 1.998], [2.54344, 2.826, 1.998], [1.2717, 1.5543, 4.195828], [4.0977, 1.2717, 3.796172], [1.5543, 4.3803, 4.195828], [4.3803, 4.0977, 3.796172], [-0.28256, 0.0, 5.994], [3.10856, 2.826, 5.994], [0.0, 0.0, 0.0], [2.826, 2.826, 0.0], [0.0, 0.0, 3.996], [2.826, 2.826, 3.996], [2.826, 0.0, 1.998], [0.0, 2.826, 1.998], [2.826, 0.0, 5.994], [0.0, 2.826, 5.994]]}, "structure_after_relaxing_A": {"symbols": ["O", "O", "O", "O", "O", "O", "O", "O", "O", "O", "O", "O", "Nb", "Nb", "Nb", "Nb", "K", "K", "K", "K"], "cell": [[5.652, 0.0, 0.0], [0.0, 5.652, 0.0], [0.0, 0.0, 7.992261]], "positions": [[1.413109, 1.412932, 7.992041], [4.239109, 1.413068, 0.00022], [1.412891, 4.238932, 7.992041], [4.238891, 4.239068, 0.00022], [-0.000508, -0.000347, 1.998065], [2.826508, 2.825653, 1.998065], [1.413109, 1.412932, 3.99635], [4.239109, 1.413068, 3.99591], [1.412891, 4.238932, 3.99635], [4.238891, 4.239068, 3.99591], [5.652508, 0.000347, 5.994196], [2.825492, 2.826347, 5.994196], [0.0, -0.0, 0.0], [2.826, 2.826, 0.0], [0.0, -0.0, 3.99613], [2.826, 2.826, 3.99613], [2.825328, -0.000307, 1.998065], [0.000672, 2.825693, 1.998065], [2.826672, 0.000307, 5.994196], [-0.000672, 2.826307, 5.994196]]}}, {"material": "CaSnO₃", "is_an_ordered_model_of_an_alloy": false, "strains_along_the_cell_vectors_in_the_plane_percent": [1.05, 1.05], "principal_strains_in_the_plane_percent": [1.05, 1.05], "strain_along_the_growth_percent": -0.8, "mean_bonds_A": {"Sn–O": 2.071}, "mean_B_O_B_angles_degrees": {"in the plane": 148.2, "across the plane": 144.7}, "electronic_permittivity_r2scan": 3.96, "share_of_exact_exchange": 0.252, "orbitals_of_the_edges_r2scan": {"valence": {"O 2p": 0.99, "Sn 4d": 0.007}, "conduction": {"O 2s": 0.239, "O 2p": 0.234, "Sn 5s": 0.383, "Ca 3s": 0.007, "Ca 4s": 0.137}}, "gap_eV": {"r²SCAN": 3.155, "HSE06": 4.047, "dielectric-dependent hybrid": 4.789, "that hybrid with spin–orbit coupling": 4.792}, "structure_before_relaxing_A": {"symbols": ["O", "O", "O", "O", "O", "O", "O", "O", "O", "O", "O", "O", "Sn", "Sn", "Sn", "Sn", "Ca", "Ca", "Ca", "Ca"], "cell": [[5.652, 0.0, 0.0], [0.0, 5.652, 0.0], [0.0, 0.0, 7.85936]], "positions": [[1.2717, 1.5543, -0.196501], [4.0977, 1.2717, 0.196501], [1.5543, 4.3803, -0.196501], [4.3803, 4.0977, 0.196501], [0.282575, 0.0, 1.96484], [2.543425, 2.826, 1.96484], [1.2717, 1.5543, 4.126181], [4.0977, 1.2717, 3.733179], [1.5543, 4.3803, 4.126181], [4.3803, 4.0977, 3.733179], [-0.282575, 0.0, 5.89452], [3.108575, 2.826, 5.89452], [0.0, 0.0, 0.0], [2.826, 2.826, 0.0], [0.0, 0.0, 3.92968], [2.826, 2.826, 3.92968], [2.826, 0.0, 1.96484], [0.0, 2.826, 1.96484], [2.826, 0.0, 5.89452], [0.0, 2.826, 5.89452]]}, "structure_after_relaxing_A": {"symbols": ["O", "O", "O", "O", "O", "O", "O", "O", "O", "O", "O", "O", "Sn", "Sn", "Sn", "Sn", "Ca", "Ca", "Ca", "Ca"], "cell": [[5.652, 0.0, 0.0], [0.0, 5.652, 0.0], [0.0, 0.0, 7.84548]], "positions": [[1.136622, 1.680415, 7.425896], [3.962622, 1.145585, 0.419583], [1.689378, 4.506415, 7.425896], [4.515378, 3.971585, 0.419583], [0.58528, 0.217076, 1.96137], [2.24072, 3.043076, 1.96137], [1.136622, 1.680415, 4.342323], [3.962622, 1.145585, 3.503156], [1.689378, 4.506415, 4.342323], [4.515378, 3.971585, 3.503156], [5.06672, -0.217076, 5.88411], [3.41128, 2.608924, 5.88411], [-0.0, 0.0, -0.0], [2.826, 2.826, -0.0], [0.0, -0.0, 3.92274], [2.826, 2.826, 3.92274], [2.88889, -0.271544, 1.96137], [-0.06289, 2.554456, 1.96137], [2.76311, 0.271544, 5.88411], [0.06289, 3.097544, 5.88411]]}}], "superlattice": {"thicknesses_A": {"CaSnO₃": 21.6, "KNbO₃": 26.0}, "atoms_held": [1, 3, 6, 8, 11, 14, 17, 20, 23, 26, 29, 31, 34, 36, 39, 42, 45, 48, 51, 53, 56, 59, 63, 66, 70, 73, 76, 79, 82, 85, 89, 92, 95, 98, 102, 105, 108, 111, 115, 118], "structure_before_relaxing_A": {"symbols": ["O", "O", "O", "O", "O", "O", "O", "O", "O", "O", "O", "O", "O", "O", "O", "O", "O", "O", "O", "O", "O", "O", "O", "O", "O", "O", "O", "O", "O", "O", "O", "O", "O", "Sn", "Sn", "Sn", "Sn", "Sn", "Sn", "Sn", "Sn", "Sn", "Sn", "Sn", "Ca", "Ca", "Ca", "Ca", "Ca", "Ca", "Ca", "Ca", "Ca", "Ca", "Ca", "O", "O", "O", "O", "O", "O", "O", "O", "O", "O", "O", "O", "O", "O", "O", "O", "O", "O", "O", "O", "O", "O", "O", "O", "O", "O", "O", "O", "O", "O", "O", "O", "O", "O", "O", "O", "O", "O", "O", "Nb", "Nb", "Nb", "Nb", "Nb", "Nb", "Nb", "Nb", "Nb", "Nb", "Nb", "Nb", "Nb", "K", "K", "K", "K", "K", "K", "K", "K", "K", "K", "K", "K", "K"], "cell": [[5.652, 0.0, 0.0], [0.0, 5.652, 0.0], [0.0, 0.0, 47.549918]], "positions": [[1.136622, 1.680415, 47.130334], [1.136622, 1.680415, 7.425896], [1.136622, 1.680415, 15.271376], [3.962622, 1.145585, 8.265063], [3.962622, 1.145585, 16.110543], [1.689378, 4.506415, 47.130334], [1.689378, 4.506415, 7.425896], [1.689378, 4.506415, 15.271376], [4.515378, 3.971585, 8.265063], [4.515378, 3.971585, 16.110543], [0.58528, 0.217076, 1.96137], [0.58528, 0.217076, 9.80685], [0.58528, 0.217076, 17.65233], [2.24072, 3.043076, 1.96137], [2.24072, 3.043076, 9.80685], [2.24072, 3.043076, 17.65233], [1.136622, 1.680415, 4.342323], [1.136622, 1.680415, 12.187803], [1.136622, 1.680415, 20.033283], [3.962622, 1.145585, 3.503156], [3.962622, 1.145585, 11.348636], [3.962622, 1.145585, 19.194116], [1.689378, 4.506415, 4.342323], [1.689378, 4.506415, 12.187803], [1.689378, 4.506415, 20.033283], [4.515378, 3.971585, 3.503156], [4.515378, 3.971585, 11.348636], [4.515378, 3.971585, 19.194116], [5.06672, 5.434924, 5.88411], [5.06672, 5.434924, 13.72959], [3.41128, 2.608924, 5.88411], [3.41128, 2.608924, 13.72959], [3.41128, 2.608924, 21.57507], [-0.0, -0.0, 0.0], [-0.0, -0.0, 7.84548], [-0.0, -0.0, 15.69096], [2.826, 2.826, 7.84548], [2.826, 2.826, 15.69096], [-0.0, -0.0, 3.92274], [-0.0, -0.0, 11.76822], [-0.0, -0.0, 19.6137], [2.826, 2.826, 3.92274], [2.826, 2.826, 11.76822], [2.826, 2.826, 19.6137], [2.88889, 5.380456, 1.96137], [2.88889, 5.380456, 9.80685], [2.88889, 5.380456, 17.65233], [5.58911, 2.554456, 1.96137], [5.58911, 2.554456, 9.80685], [5.58911, 2.554456, 17.65233], [2.76311, 0.271544, 5.88411], [2.76311, 0.271544, 13.72959], [0.06289, 3.097544, 5.88411], [0.06289, 3.097544, 13.72959], [0.06289, 3.097544, 21.57507], [1.413109, 1.412932, 23.572915], [1.413109, 1.412932, 31.565176], [1.413109, 1.412932, 39.557437], [4.239109, 1.413068, 23.573355], [4.239109, 1.413068, 31.565616], [4.239109, 1.413068, 39.557877], [4.239109, 1.413068, 0.00022], [1.412891, 4.238932, 23.572915], [1.412891, 4.238932, 31.565176], [1.412891, 4.238932, 39.557437], [4.238891, 4.239068, 23.573355], [4.238891, 4.239068, 31.565616], [4.238891, 4.239068, 39.557877], [4.238891, 4.239068, 0.00022], [5.651492, 5.651653, 25.5712], [5.651492, 5.651653, 33.563461], [5.651492, 5.651653, 41.555722], [2.826508, 2.825653, 25.5712], [2.826508, 2.825653, 33.563461], [2.826508, 2.825653, 41.555722], [1.413109, 1.412932, 27.569485], [1.413109, 1.412932, 35.561746], [1.413109, 1.412932, 43.554007], [4.239109, 1.413068, 27.569045], [4.239109, 1.413068, 35.561306], [4.239109, 1.413068, 43.553567], [1.412891, 4.238932, 27.569485], [1.412891, 4.238932, 35.561746], [1.412891, 4.238932, 43.554007], [4.238891, 4.239068, 27.569045], [4.238891, 4.239068, 35.561306], [4.238891, 4.239068, 43.553567], [0.000508, 0.000347, 21.57507], [0.000508, 0.000347, 29.567331], [0.000508, 0.000347, 37.559592], [0.000508, 0.000347, 45.551853], [2.825492, 2.826347, 29.567331], [2.825492, 2.826347, 37.559592], [2.825492, 2.826347, 45.551853], [-0.0, -0.0, 23.573135], [-0.0, -0.0, 31.565396], [-0.0, -0.0, 39.557657], [2.826, 2.826, 23.573135], [2.826, 2.826, 31.565396], [2.826, 2.826, 39.557657], [2.826, 2.826, 0.0], [-0.0, -0.0, 27.569265], [-0.0, -0.0, 35.561526], [-0.0, -0.0, 43.553787], [2.826, 2.826, 27.569265], [2.826, 2.826, 35.561526], [2.826, 2.826, 43.553787], [2.825328, 5.651693, 25.5712], [2.825328, 5.651693, 33.563461], [2.825328, 5.651693, 41.555722], [0.000672, 2.825693, 25.5712], [0.000672, 2.825693, 33.563461], [0.000672, 2.825693, 41.555722], [2.826672, 0.000307, 21.57507], [2.826672, 0.000307, 29.567331], [2.826672, 0.000307, 37.559592], [2.826672, 0.000307, 45.551853], [5.651328, 2.826307, 29.567331], [5.651328, 2.826307, 37.559592], [5.651328, 2.826307, 45.551853]]}, "structure_after_relaxing_A": {"symbols": ["O", "O", "O", "O", "O", "O", "O", "O", "O", "O", "O", "O", "O", "O", "O", "O", "O", "O", "O", "O", "O", "O", "O", "O", "O", "O", "O", "O", "O", "O", "O", "O", "O", "Sn", "Sn", "Sn", "Sn", "Sn", "Sn", "Sn", "Sn", "Sn", "Sn", "Sn", "Ca", "Ca", "Ca", "Ca", "Ca", "Ca", "Ca", "Ca", "Ca", "Ca", "Ca", "O", "O", "O", "O", "O", "O", "O", "O", "O", "O", "O", "O", "O", "O", "O", "O", "O", "O", "O", "O", "O", "O", "O", "O", "O", "O", "O", "O", "O", "O", "O", "O", "O", "O", "O", "O", "O", "O", "O", "Nb", "Nb", "Nb", "Nb", "Nb", "Nb", "Nb", "Nb", "Nb", "Nb", "Nb", "Nb", "Nb", "K", "K", "K", "K", "K", "K", "K", "K", "K", "K", "K", "K", "K"], "cell": [[5.652, 0.0, 0.0], [0.0, 5.652, 0.0], [0.0, 0.0, 47.549918]], "positions": [[1.271329, 1.622584, 47.425286], [1.136622, 1.680415, 7.425896], [1.136932, 1.675985, 15.248892], [3.962622, 1.145585, 8.265063], [3.947601, 1.138635, 16.104811], [1.63974, 4.409427, 47.432143], [1.689378, 4.506415, 7.425896], [1.683705, 4.507972, 15.27597], [4.515378, 3.971585, 8.265063], [4.505642, 3.981022, 16.138557], [0.522237, 0.186992, 1.98451], [0.58528, 0.217076, 9.80685], [0.561076, 0.234304, 17.643259], [2.347768, 2.973377, 1.96483], [2.24072, 3.043076, 9.80685], [2.246743, 3.019051, 17.633839], [1.133348, 1.681858, 4.337531], [1.136622, 1.680415, 12.187803], [1.030032, 1.737004, 19.979968], [3.944753, 1.125136, 3.509145], [3.962622, 1.145585, 11.348636], [3.961328, 1.181003, 19.207933], [1.693723, 4.506074, 4.325619], [1.689378, 4.506415, 12.187803], [1.538782, 4.402276, 19.91662], [4.529668, 3.952695, 3.505179], [4.515378, 3.971585, 11.348636], [4.436709, 4.003643, 19.318557], [5.061612, 5.428044, 5.889329], [5.06672, 5.434924, 13.72959], [3.417934, 2.603485, 5.890596], [3.41128, 2.608924, 13.72959], [3.208982, 2.797208, 21.64774], [0.002879, -0.02012, 0.008439], [0.0, 0.0, 7.84548], [-0.008887, 0.010998, 15.687832], [2.826, 2.826, 7.84548], [2.822416, 2.822891, 15.685595], [-0.015214, 0.000399, 3.936296], [0.0, 0.0, 11.76822], [-0.010032, 0.017322, 19.599096], [2.839298, 2.823441, 3.938726], [2.826, 2.826, 11.76822], [2.755413, 2.797254, 19.609595], [2.852869, 5.409371, 1.929124], [2.88889, 5.380456, 9.80685], [2.865594, 5.374988, 17.653191], [5.614085, 2.586484, 1.931022], [5.58911, 2.554456, 9.80685], [5.575024, 2.593261, 17.711837], [2.757302, 0.268871, 5.880759], [2.76311, 0.271544, 13.72959], [0.067729, 3.09569, 5.884425], [0.06289, 3.097544, 13.72959], [-0.007552, 3.126634, 21.52465], [1.358673, 1.442331, 23.44254], [1.413109, 1.412932, 31.565176], [1.412693, 1.458099, 39.549994], [4.219294, 1.373803, 23.702167], [4.239109, 1.413068, 31.565616], [4.237676, 1.458903, 39.564241], [4.06609, 1.305204, 0.331864], [1.398298, 4.175768, 23.425724], [1.412891, 4.238932, 31.565176], [1.416775, 4.280605, 39.550026], [4.265447, 4.194558, 23.703105], [4.238891, 4.239068, 31.565616], [4.236087, 4.280617, 39.564098], [4.37541, 4.063926, 0.346854], [5.755227, 5.63674, 25.581479], [5.651492, 5.651653, 33.563461], [5.674681, 5.662612, 41.54854], [2.77466, 2.820045, 25.574664], [2.826508, 2.825653, 33.563461], [2.800494, 2.838349, 41.555696], [1.453666, 1.416139, 27.598893], [1.413109, 1.412932, 35.561746], [1.410726, 1.398989, 43.585715], [4.282916, 1.415576, 27.544921], [4.239109, 1.413068, 35.561306], [4.234114, 1.401349, 43.49991], [1.454449, 4.240146, 27.600727], [1.412891, 4.238932, 35.561746], [1.421405, 4.217898, 43.586984], [4.276471, 4.24644, 27.549673], [4.238891, 4.239068, 35.561306], [4.237068, 4.218992, 43.501355], [-0.244703, -0.125672, 21.674652], [0.005961, 0.000436, 29.567695], [0.000508, 0.000347, 37.559592], [-0.122567, -0.006337, 45.512158], [2.856157, 2.824991, 29.571178], [2.825492, 2.826347, 37.559592], [2.957784, 2.821409, 45.567825], [-0.021234, 0.143663, 23.582968], [0.0, 0.0, 31.565396], [0.001958, -0.10868, 39.573393], [2.856054, 2.952928, 23.573164], [2.826, 2.826, 31.565396], [2.824192, 2.719728, 39.545436], [2.759014, 2.816272, -0.026453], [-0.110647, 0.005147, 27.571738], [0.0, 0.0, 35.561526], [-0.009765, 0.135604, 43.577848], [2.706195, 2.831334, 27.574577], [2.826, 2.826, 35.561526], [2.834647, 2.957497, 43.523112], [2.797715, 5.680564, 25.593916], [2.825328, 5.651693, 33.563461], [2.822015, 5.666917, 41.548381], [-0.015404, 2.858385, 25.598967], [0.000672, 2.825693, 33.563461], [0.00237, 2.834731, 41.549921], [2.806902, 0.107669, 21.611074], [2.804733, 0.001505, 29.583803], [2.826672, 0.000307, 37.559592], [2.822124, 0.066758, 45.511779], [5.626866, 2.827376, 29.581913], [5.651328, 2.826307, 37.559592], [5.643414, 2.898075, 45.519725]]}}, "run_times": ["r²SCAN relaxation of a strained layer in the DFT code, 4 runs (20 atoms): 16 to 72 s each on 16 vCPUs (AMD EPYC, Intel Xeon).", "r²SCAN bands and permittivity of a strained layer in the DFT code, 2 runs (20 atoms): 56 to 78 s each on 16 vCPUs (AMD EPYC, Intel Xeon).", "r²SCAN, HSE06, dielectric-dependent hybrid and spin–orbit levels of a strained layer in the DFT code, 2 runs (20 atoms): 92 to 200 s each on 16 vCPUs (AMD EPYC, Intel Xeon).", "r²SCAN relaxation of the superlattice (120 atoms): 334 s on 16 vCPUs (Intel Xeon)."]}